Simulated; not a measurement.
{"formula": "Cu6Zn3Ga2", "space_group": "C2/m", "property": "relaxed structure and formation energy", "method": {"name": "r²SCAN", "program": "dft", "known_error": "On alloys and other crystals with few anions or none in our tests, it missed measured formation enthalpies by 0.05 eV per atom and volumes by 1.5% on average. Its competing phases and elements may have used any of our builds. Put on one zero, their energies agreed within 0.13 meV per atom in nine of ten, but about one magnetic run in fifty ended in another state."}, "notes": ["A learned potential took the relaxation's first steps, and DFT finished it. No distortion of lower symmetry was looked for, except any that an order of spins or orbitals brings, so the crystal may be unstable against one.", "The hull is built from a list of measured and predicted phases of these elements, in the same method. Most of those were relaxed by a learned potential and then loosely by DFT, which in a few left the potential's cell as it was.", "In our tests the cohesive energies of 22 transition metals missed by 0.4 eV per atom on average, and a compound carries its elements' errors in proportion.", "The states at the Fermi level are averaged over about 0.1 eV.", "A label such as Cu1 counts that element's sites, in the structure's order.", "The formation energy is relative to fcc Cu, hcp Zn and α-Ga.", "Our list of phases has no other structure of this formula, so none was compared."], "structure": {"cell": {"a": 5.045, "b": 7.879, "c": 7.598, "beta": 107.59}, "sites": [["Cu", "4g", 0, 0.22, 0], ["Cu", "8j", 0.0809, 0.2645, 0.343], ["Zn", "2c", 0, 0, 0.5], ["Zn", "4i", 0.2678, 0, 0.8519], ["Ga", "4i", 0.268, 0, 0.2283]], "relaxed_in": "r²SCAN", "before_relaxation": {"source": "a calculated one from the Alexandria database", "space_group": "C2/m", "cell": {"a": 5.136, "b": 7.983, "c": 7.699, "beta": 107.69}, "sites": [["Cu", "4g", 0, 0.2178, 0], ["Cu", "8j", 0.0819, 0.2662, 0.3436], ["Zn", "2c", 0, 0, 0.5], ["Zn", "4i", 0.2707, 0, 0.8546], ["Ga", "4i", 0.267, 0, 0.2337]]}}, "values": {"formation_energy_eV_per_atom": -0.035, "energy_above_hull_meV_per_atom": 87, "cohesive_energy_eV_per_atom": 3.08, "band_gap_eV": 0.0, "states_at_fermi_level_per_eV_per_atom": 0.2, "unenhanced_sommerfeld_coefficient_mJ_per_K2_per_mol_of_atoms": 0.46, "density_g_per_cm3": 8.27, "volume_Å3_per_atom": 13.09, "magnetic_order": "none", "dimensions_of_bonding": 3, "is_polar": false, "nearest_neighbours_Å": {"Cu–Ga": 2.42, "Cu–Zn": 2.5, "Zn–Ga": 2.59}, "neighbours": {"Cu1": "2 Ga at 2.53 Å, 4 Cu (2 at 2.54 and 2 at 2.57 Å) and 4 Zn (2 at 2.59 and 2 at 2.65 Å)", "Cu2": "2 Ga at 2.42 and 2.55 Å, 5 Cu at 2.49 to 2.74 Å and 4 Zn at 2.50 to 2.84 Å", "Zn1": "8 Cu (4 at 2.50 and 4 at 2.80 Å), 2 Zn at 2.61 Å and 2 Ga at 2.79 Å", "Zn2": "3 Ga (2 at 2.59 and 1 at 2.86 Å), 8 Cu at 2.59 to 2.84 Å and 2 Zn at 2.61 and 2.71 Å", "Ga": "6 Cu (2 at 2.42, 2 at 2.53 and 2 at 2.55 Å) and 4 Zn (2 at 2.59, 1 at 2.79 and 1 at 2.86 Å)"}, "shortest_distances_of_other_pairs_Å": {"Ga–Ga": 3.7}, "lowest_mixture_of_other_formulas": [{"formula": "Cu9Ga4", "space_group": "P-43m", "share_of_atoms": 0.456, "formation_energy_eV_per_atom": -0.118, "structure_is_from": "the Materials Project"}, {"formula": "Cu5Zn8", "space_group": "I-43m", "share_of_atoms": 0.443, "formation_energy_eV_per_atom": -0.126, "structure_is_from": "the Materials Project"}, {"formula": "Cu10Ga7", "space_group": "C2/m", "share_of_atoms": 0.101, "formation_energy_eV_per_atom": -0.121, "structure_is_by_analogy": true}], "energy_above_that_mixture_meV_per_atom": 87}, "notes_on_the_results": {"notes": ["No lower state came from starting with parallel spins."]}, "run_times": {"relaxation_and_ground_state": ["The learned potential PET-MAD, first guess at the structure, which DFT may not use (11 atoms): 16 s on 4 vCPUs (AMD EPYC).", "r²SCAN single point, 2 runs (11 atoms): 17 s (63 k-points, spin-polarised) and 24 s (240 k-points, light settings) on 4 vCPUs (Intel Xeon).", "r²SCAN single point, 3 runs (11 atoms): from 12 s (240 k-points, spin-polarised, light settings) to 19 s (640 k-points) on 16 vCPUs (Intel Xeon), summing to 44 s.", "r²SCAN relaxation, 2 runs (11 atoms): 25 s (640 k-points, 5 steps) and 29 s (320 k-points, 6 steps) on 16 vCPUs (Intel Xeon).", "r²SCAN single point with band energies (11 atoms, 324 k-points, bands at 416 k-points): 40 s on 16 vCPUs (Intel Xeon).", "Together these used 41 vCPU-minutes."]}}